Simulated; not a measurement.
{"formula": "AgTeF6", "space_group": "P-31c", "property": "orbital make-up of the electronic states", "method": {"name": "r²SCAN, with Löwdin's projections of the states", "program": "our DFT code", "known_error": "In our tests on 61 crystals, our DFT code and VASP agreed within 0.05 eV on a centre and 1 point on a share nine times in ten, but another choice of orbitals often changes a share by 10 to 60% of itself, and typically moves a centre by 0.1 eV, or by 0.3 for an early metal's d and 0.7 for a metal's p."}, "notes": ["Our DFT code projects the states on free atoms' orbitals, made orthogonal by Löwdin's method, and our own script averages over energy, so counts and shares are approximate.", "A shell's centre is the mean energy of the middle 80% of its filled states, over all its element's atoms, and its marks are the means around their 10% and 90% points. Its count includes its share of the bonds, so a formally empty shell has one too.", "What a shell has below the lowest energy that is counted, as in the 2s bands of N, O and F, is left out, so its count can be short.", "Energies are from the Fermi level, and states are counted down to −12 eV, or −17 for Te 5s. A shell may have gaps between its marks, so its centre is a mean and needn't be a level. Weight in a distant band can pull a mark far out, and the centre too.", "Densities of states are of both spins, and are converged to about 5%, except beside narrow peaks and in dips. Those at the Fermi level are averaged over about 0.1 eV, so beside a steep edge they take in its tail.", "The rest of the states lies in shells that aren't named, such as most elements' outer s, or in no orbital, as between the atoms. Most metals' empty p shells aren't projected on, so their neighbours' counts and shares take in part of that weight.", "These states are calculated without spin–orbit coupling, which would split Te 5p."], "caution": "The crystal's structure or ground state is in some doubt; see the notes after the results.", "values": {"filled_shells": {"Ag 4d": {"electrons_per_atom": 9.7, "centre_eV": -1.85, "lower_mark_eV": -3.5, "upper_mark_eV": -1.3}, "Te 5s": {"electrons_per_atom": 1.4, "centre_eV": -9.24, "lower_mark_eV": -12.3, "upper_mark_eV": -0.2}, "Te 5p": {"electrons_per_atom": 1.2, "centre_eV": -7.73, "lower_mark_eV": -7.9, "upper_mark_eV": -5.7}, "F 2p": {"electrons_per_atom": 5.5, "centre_eV": -5.09, "lower_mark_eV": -7.3, "upper_mark_eV": -3.8}}, "states_at_the_fermi_level_per_eV_per_atom": 0.24, "mean_states_per_eV_per_atom_in_ranges_from_the_fermi_level": {"−1.5 to 0 eV": 0.26, "−0.3 to 0 eV": 0.26, "0 to 0.3 eV": 0.21, "0 to 1.5 eV": 0.083}, "shares_at_the_fermi_level_percent": {"F 2p": 51, "Te 5s": 30, "Ag 4d": 14, "Te 5p": 1, "the rest": 5}, "states_at_the_fermi_level_per_eV_per_atom_of_its_element": {"Ag 4d": 0.28, "Te 5s": 0.58, "Te 5p": 0.011, "F 2p": 0.16}}, "structure": {"cell": {"a": 5.625, "c": 10.541}, "sites": [["Ag", "2c", "1/3", "2/3", 0.25], ["Te", "2b", 0, 0, 0], ["F", "12i", 0.0603, 0.3114, 0.1099]], "relaxed_in": "r²SCAN", "starting_structure": "a calculated one from the Alexandria database"}, "ground_state": {"method": "r²SCAN", "program": "our DFT code", "energy_above_hull_meV_per_atom": 102, "magnetic_order": "none"}, "notes_on_the_results": {"notes": ["Within 1.5 eV of the Fermi level the density of states, per eV and atom and averaged over about 0.1 eV, is highest (1.08) at −1.35 eV. It stays above half of that from −1.53 to −1.23 eV, which reaches beyond those 1.5 eV. Within 1.5 eV of the Fermi level it is lowest (0.000) at the upper end of that range.", "The remaining notes are on the crystal's structure and ground state.", "In our runs, under 1% of the halogen-rich crystals that began from a measured structure were metals without moments. So the real crystal may distort, split its valences or take moments, and have a gap, though HSE06 seldom opened one in such a metal's own structure."]}, "run_times": {"this_property": ["Our DFT code, r²SCAN single point with density of states (16 atoms, 196 k-points, 1,372-point k-mesh for the density of states): 19 s on 16 vCPUs (AMD EPYC)."]}}